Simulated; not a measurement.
{"formula": "Cd8Te7Se", "space_group": "F-43m", "property": "point defect", "of": {"defect": "Te on Se's site"}, "method": {"name": "DD-RSH-CAM supercell at one k-point, with the atoms relaxed from where r²SCAN+rVV10 left them after a search in PBEsol, and corrected for its size, with r²SCAN+rVV10's changes of energy in a larger supercell of 128 atoms", "program": "VASP 6.6.1, with our DFT code for the band gap and the permittivities, and pydefect 0.10.1 for the correction", "known_error": "This sort of defect wasn't checked systematically, but donors' levels deeper than 0.1 eV were 0.4 eV from measured ones on average, and anion vacancies' 0.2 eV; those tests had no larger supercell and no relaxation in the hybrid."}, "notes": ["Charges from +2 to −2 were calculated, in a supercell of 64 atoms whose images lie 12.9 Å apart. There, at one mean-value k-point, away from Γ, VASP relaxed 13 defect structures with PBEsol, and then, with r²SCAN+rVV10, the best at each charge that the defect held. A relaxation stops, often at its first step in the second functional, once it is predicted to gain under 4 meV more in the first or 8 meV in the second, and that gain is counted. One that runs out of steps may have up to 50 meV left. The size correction (after Kumagai and Oba) uses a static permittivity of 10.5.", "An electron that might trap itself beside it wasn't sought. Only the nearest neighbours are listed, so longer bonds may be left out.", "The remaining notes are on the crystal's structure and ground state.", "Without spin–orbit coupling, a narrow gap in r²SCAN+rVV10 of a compound of Sb, Te, Hg or Tl can be too wide as well as too narrow.", "With spin–orbit coupling a gap in r²SCAN+rVV10 is usually too narrow, so it needn't be nearer the real one than the gap without."], "caution": "The crystal's structure or ground state is in some doubt; see the notes after the results.", "values": {"host_band_gap_eV": 1.78, "stable_charges": [0], "transition_levels": []}, "structure": {"cell": {"a": 12.931}, "sites": [["Cd", "16e", 0.1254, 0.1254, 0.1254], ["Cd", "16e", 0.6201, 0.6201, 0.6201], ["Te", "4a", 0, 0, 0], ["Te", "24g", 0.5011, 0.25, 0.25], ["Se", "4b", 0.5, 0.5, 0.5]], "relaxed_in": "r²SCAN+rVV10", "starting_structure": "an ordered model of a disordered alloy, made by putting other elements into a structure from the Materials Project or the Crystallography Open Database and relaxing it with the learned potential PET-OMat"}, "ground_state": {"method": "r²SCAN+rVV10", "program": "our DFT code", "energy_above_hull_meV_per_atom": 7, "magnetic_order": "none"}, "notes_on_the_results": {"notes": ["VASP then relaxed the perfect cell and one of the defect's structures in DD-RSH-CAM, on the same lattice but without dispersion forces. The perfect cell's atoms hardly moved. The valence-band top is the perfect cell's highest level, moved by r²SCAN's step from its k-point to the true top, and the gap of 1.8 eV is DD-RSH-CAM's by our DFT code. These values leave out spin–orbit coupling, which narrows the ground state's gap by 0.25 eV. DD-RSH-CAM's share of exact exchange falls from 100% at short range to 14% at long range, which is the inverse of the crystal's electronic permittivity, and is half way between at 0.4 Å.", "With r²SCAN+rVV10, VASP also relaxed the states that are stable or nearly so in a larger supercell, of 128 atoms whose images lie 18.3 Å apart, and corrected them likewise. That changed their energies by 0.00 eV at 0. DD-RSH-CAM wasn't run in that cell, and its energies at those charges are given the same changes.", "The defect is neutral at every Fermi level, with no level found in the gap. No positive state was found to be stable in the gap. No negative state was found to be stable in the gap.", "Counting from the valence-band top, the study from r²SCAN+rVV10's energies, in HSE06's gap of 1.4 eV, has no level in the gap.", "At a charge of 0, it has 4 Cd at 2.82 Å, where Se had 4 Cd at 2.69 Å.", "The defect's own relaxation in DD-RSH-CAM gained 0.00 eV at 0.", "The remaining notes are on the crystal's structure and ground state.", "The ground state's band edges weren't searched for again with spin–orbit coupling, so its gap with that may be too wide."]}, "run_times": {"this_property": ["Our DFT code, r²SCAN DFPT permittivity and Born charges with their ground state (16 atoms, 4×4×4 k-mesh, 6×6×6 k-mesh for the density and further k-points of its own for the field's response): 2.7 min on 16 vCPUs (AMD EPYC).", "Our DFT code, RPA@r²SCAN dielectric matrix at one q-point with its ground state (16 atoms, 1 k-point, 2,255 empty bands, 100 eV screening cutoff): 1.7 min on 16 vCPUs (AMD EPYC).", "Our DFT code, DD-RSH-CAM single point (16 atoms, 3×3×3 k-mesh): 89 s on 16 vCPUs (AMD EPYC).", "Our DFT code, DD-RSH-CAM's screened stand-in single point with band energies (16 atoms, 3×3×3 k-mesh, bands at 1 k-point): 2.2 min on 16 vCPUs (AMD EPYC).", "Our DFT code, r²SCAN single point, 2 runs (16 atoms): 13 s (16 k-points) and 24 s (4×4×4 k-mesh) on 4 vCPUs (AMD EPYC).", "Our DFT code, r²SCAN single point with band energies, 3 runs (16 atoms): from 15 s (16 k-points, bands at 2 k-points) to 37 s (16 k-points, bands at 22 k-points) on 4 vCPUs (AMD EPYC), summing to 67 s.", "Our DFT code, HSE06 single point with band energies (16 atoms, 3×3×3 k-mesh, bands at 1 k-point): 1.8 min on 16 vCPUs (AMD EPYC).", "Our DFT code, r²SCAN DFPT Γ-point phonons, permittivity and Born charges with their ground state (16 atoms, 4×4×4 k-mesh, 6×6×6 k-mesh for the density and further k-points of its own for the field's response): 3.1 min on 16 vCPUs (AMD EPYC).", "pydefect, finite-size charge corrections, 12 runs: 2 to 4 s each on 4 vCPUs (AMD EPYC), summing to 30 s.", "Its runs, timed or not, include those on the perfect crystal, and the semilocal search for the defect's structures."]}}